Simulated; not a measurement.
{"formula": "C20H14MnO10", "space_group": "P-1", "property": "effective masses", "method": {"name": "r²SCAN+rVV10 without spin–orbit coupling or phonons, as the bare bands' conductivity masses, averaged over each edge's carriers at 300 K", "program": "The DFT code and BoltzTraP2 26.3.1"}, "notes": ["A carrier's mass is the harmonic mean over directions.", "The distance to the next band is the least at one k-point, among the states within 0.1 eV of the edge.", "A density-of-states mass is that of one band with both spins which would hold as many carriers.", "The moments are held in their order, which a real crystal may have lost at 300 K. Another order, even of nearly the same energy, can halve or double a heavy mass.", "Values are capped at 50 mₑ. A heavier mass is only rough, and the interpolation's noise can make it far too light.", "Coordinates of k are in the reciprocal axes of the conventional cell.", "The remaining notes are on the crystal's structure and ground state.", "Without a U, the gap in r²SCAN+rVV10 of a compound with moments on an open d shell can be several times too narrow.", "r²SCAN+rVV10 can choose the wrong magnetic order, or give one to a crystal that really has none."], "caution": "Some of these results are doubtful; see the notes after them.", "structure": {"cell": {"a": 6.58, "b": 6.721, "c": 10.326, "alpha": 94.7, "beta": 90.73, "gamma": 112.52}, "sites": [["Mn", "1a", 0, 0, 0], ["H", "2i", 0.1253, 0.6791, 0.9226], ["H", "2i", 0.1321, 0.4198, 0.0755], ["H", "2i", 0.0893, 0.6876, 0.4589], ["H", "2i", 0.1655, 0.6853, 0.6962], ["H", "2i", 0.1567, 0.1937, 0.3752], ["H", "2i", 0.2233, 0.7068, 0.233], ["H", "2i", 0.4573, 0.2514, 0.2225], ["C", "2i", 0.2274, 0.1916, 0.756], ["C", "2i", 0.2519, 0.7105, 0.4969], ["C", "2i", 0.2951, 0.71, 0.628], ["C", "2i", 0.3222, 0.2228, 0.4105], ["C", "2i", 0.3684, 0.2246, 0.5421], ["C", "2i", 0.3863, 0.7339, 0.2727], ["C", "2i", 0.4201, 0.7414, 0.409], ["C", "2i", 0.4459, 0.2379, 0.8092], ["C", "2i", 0.4898, 0.2481, 0.953], ["C", "2i", 0.4918, 0.2561, 0.326], ["O", "2i", 0.007, 0.2975, 0.1055], ["O", "2i", 0.0585, 0.1542, 0.8161], ["O", "2i", 0.2, 0.1904, 0.6243], ["O", "2i", 0.3232, 0.6242, 0.0015], ["O", "2i", 0.3422, 0.1273, 0.02]], "relaxed_in": "r²SCAN+rVV10", "starting_structure": "a measured one from the Crystallography Open Database"}, "values": {"electron_mass_mₑ": 6.7, "electron_masses_by_direction_mₑ": {"at 14° from [10−1]": 2.9, "at 8° from [110]": 12, "at 14° from [1−11]": 46}, "electron_density_of_states_mass_mₑ": 5.7, "effective_density_of_conduction_states_at_300_K_per_cm3": 3.4e+20, "conduction_bottom_at": "zone-boundary point k = (0.5, −0.5, 0)", "distance_to_the_next_conduction_band_of_its_spin_eV": 0.3, "distance_to_the_conduction_bottom_of_the_other_spin_eV": 0.03, "hole_mass_mₑ": 14, "hole_masses_by_direction_mₑ": {"along [110]": 4.8, "at 4° from [1−10]": "over 50", "at 4° from the normal to the ab plane": "over 50"}, "hole_density_of_states_mass_mₑ": 8.1, "effective_density_of_valence_states_at_300_K_per_cm3": 5.8e+20, "valence_top_at": "zone-boundary point k = (0.5, −0.5, 0)", "distance_to_the_next_valence_band_of_its_spin_eV": 0.46, "distance_to_the_valence_top_of_the_other_spin_eV": 2.02}, "ground_state": {"method": "r²SCAN+rVV10", "program": "dft", "energy_above_hull_meV_per_atom": 192, "magnetic_order": "ferromagnetic", "kind_of_order_is_decided_in_this_method": false}, "notes_on_the_results": {"notes": ["Holes, whose edge lies at the zone-boundary point k = (0.5, −0.5, 0): 4.79 mₑ along [110], 190 at 4° from [1−10] and 1500 at 4° from the normal to the ab plane, with a harmonic mean of 14.0. Their density-of-states mass, that of one band with both spins which would hold as many carriers as all their valleys do, is 8.11 mₑ. At the edge's own wavevector, the next band of its spin lies 0.58 eV lower. Among the states within 0.1 eV of the edge, that vertical distance falls to about 0.46 eV. The other spin's edge lies about 2.02 eV lower.", "The gap of these bands, 0.78 eV, is well under HSE06's, 2.38, so their edges may be other states than the real ones, or have other shapes.", "The remaining notes are on the crystal's structure and ground state.", "Its volume ends 6% smaller than in the measured structure from which it began. The calculation leaves out thermal and zero-point expansion.", "The magnetic order is undecided, since the lowest states are too close to rank with confidence.", "The gap depends on the order: in r²SCAN+rVV10 and on the same k-points, another state, with opposed spins and no net moment, has a gap that is 0.06 eV wider."], "on_the_method": {"known_error": "We have no test on magnets or on crystals of molecules or on bands as narrow as its electrons' and holes', whose masses depend strongly on the functional, and whose real carriers often hop as small polarons."}}, "run_times": {"this_property": ["r²SCAN+rVV10 single point with band energies, 5 runs (45 atoms, 120 k-points, spin-polarised): from 58 s (bands at 62 k-points) to 94 s (bands at 320 k-points) on 16 vCPUs (AMD EPYC), summing to 6.4 min.", "BoltzTraP2, band interpolation and Boltzmann transport (45 atoms, 5 bands, 589 irreducible k-points): 6 s on 4 vCPUs (AMD EPYC).", "Together these used 1.7 vCPU-hours."]}}